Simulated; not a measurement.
{"formula": "La4PtZn3", "space_group": "P4/mmm", "property": "electric field gradients and quadrupole couplings", "method": {"name": "r²SCAN", "program": "dft", "known_error": "These runs use's own PAW data, which differ from the ground state's."}, "notes": ["The gradients are for atoms at rest. Vzz is the tensor's principal value of largest size. A coupling is the size of eQVzz/h, for the isotope's tabulated quadrupole moment Q (Stone, IAEA, INDC(NDS)-0833, 2021). A site's number counts its element's sites in the structure's order.", "Spin–orbit coupling is left out, which can move the gradients at and beside Pt. In our tests it moved some heavy elements' by next to nothing, and Bi's in Bi₂Se₃ by over half.", "We haven't compared a gradient at Pt with measurement, so the known error doesn't cover it."], "caution": "Some of these results are doubtful; see the notes after them.", "values": {"sites": {"La1": {"Vzz_1e21_V_per_m2": 1.94, "asymmetry": 0.0, "isotope": "139La", "quadrupole_coupling_size_MHz": 9.67, "highest_NQR_line_MHz": 2.07}, "La2": {"Vzz_1e21_V_per_m2": 1.12, "asymmetry": 0.0, "isotope": "139La", "quadrupole_coupling_size_MHz": 5.58, "highest_NQR_line_MHz": 1.2}, "Pt": {"Vzz_1e21_V_per_m2": -6.25, "asymmetry": 0.0, "Vzz_axis": "along c"}, "Zn1": {"Vzz_1e21_V_per_m2": 0.24, "asymmetry": 0.0, "isotope": "67Zn", "quadrupole_coupling_size_MHz": 0.709, "highest_NQR_line_MHz": 0.213}, "Zn2": {"Vzz_1e21_V_per_m2": 0.93, "asymmetry": 0.0, "isotope": "67Zn", "quadrupole_coupling_size_MHz": 2.73, "highest_NQR_line_MHz": 0.82}}}, "structure": {"cell": {"a": 3.742, "c": 14.839}, "sites": [["La", "2g", 0, 0, 0.1167], ["La", "2g", 0, 0, 0.3737], ["Pt", "1c", 0.5, 0.5, 0], ["Zn", "1d", 0.5, 0.5, 0.5], ["Zn", "2h", 0.5, 0.5, 0.2506]], "relaxed_in": "r²SCAN", "starting_structure": "a calculated one from the Alexandria database"}, "ground_state": {"method": "r²SCAN", "program": "dft", "energy_above_hull_meV_per_atom": 42, "magnetic_order": "none"}, "notes_on_the_results": {"notes": ["By Löwdin's projections in the DFT code, Pt's d orbitals hold 9.02 electrons, and dxy + dx²−y² − (dxz + dyz)/2 − dz² is +0.01, with z along the axis of Vzz. These counts move charge from anions to cations, so they compare only between sites with like neighbours, and to about 0.03 electron. A positive imbalance makes Vzz more positive, but uneven p orbitals, which aren't counted, often outweigh it.", "The gradient at Pt is what is left of large parts that cancel.", "At La1, La2, Zn1 and Zn2, a coarser mesh of k-points may change the gradient by up to a quarter, or by 0.04 × 10²¹ V/m² where it is small."]}, "run_times": {"this_property": ["r²SCAN single point with electric field gradients (8 atoms, 1,936 k-points): 2.0 min on 4 vCPUs (Intel Xeon).", "r²SCAN single point with electric field gradients on a coarser k-mesh as a check (8 atoms, 864 k-points): 57 s on 4 vCPUs (Intel Xeon).", "r²SCAN single point (8 atoms, 484 k-points): 27 s on 4 vCPUs (AMD EPYC).", "Together these used 14 vCPU-minutes."]}}